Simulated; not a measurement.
{"formula": "SrHgBr4", "space_group": "I4_1/a", "property": "orbital make-up of the electronic states", "method": {"name": "r²SCAN+rVV10, with Löwdin's projections of the states", "program": "our DFT code", "known_error": "In our tests on 61 crystals, our DFT code and VASP agreed within 0.05 eV on a centre and 1 point on a share nine times in ten, but another choice of orbitals often changes a share by 10 to 60% of itself, and typically moves a centre by 0.1 eV, or by 0.3 for an early metal's d and 0.7 for a metal's p."}, "notes": ["Our DFT code projects the states on free atoms' orbitals, made orthogonal by Löwdin's method, and our own script averages over energy, so counts and shares are approximate.", "A shell's centre is the mean energy of the middle 80% of its filled states, over all its element's atoms, and its marks are the means around their 10% and 90% points. Its count includes its share of the bonds, so a formally empty shell has one too.", "Energies are from the valence-band top, and states are counted down to −17 eV. A shell may have gaps between its marks, so its centre is a mean and needn't be a level. Weight in a distant band can pull a mark far out, and the centre too.", "The shares of the highest filled and the lowest empty state are means over any states that are degenerate with them. Those within 0.3 eV can differ, since a flatter band nearby can outweigh that state.", "The empty d shell of Sr is projected on for the shares, and not for the counts.", "The d shell of Sr is wide enough to take in part of the neighbours' states, so its weight in the filled states can be too high.", "These states are calculated without spin–orbit coupling, which would split Br 4p and Hg 5d.", "The remaining notes are on the crystal's structure and ground state.", "The gap of a halide in r²SCAN+rVV10 is typically 25 to 35% too narrow, by our tests.", "With spin–orbit coupling a gap in r²SCAN+rVV10 is usually too narrow, so it needn't be nearer the real one than the gap without."], "caution": "Some of these results are doubtful; see the notes after them.", "values": {"filled_shells": {"Hg 5d": {"electrons_per_atom": 10.0, "centre_eV": -5.35, "lower_mark_eV": -5.6, "upper_mark_eV": -3.9}, "Br 4p": {"electrons_per_atom": 5.7, "centre_eV": -1.21, "lower_mark_eV": -3.2, "upper_mark_eV": -0.2}}, "shares_within_0.3_eV_of_the_valence_band_top_percent": {"Br 4p": 95, "Hg 5d": 3, "Sr 4d": 1, "the rest": 1}, "shares_within_0.3_eV_of_the_conduction_band_bottom_percent": {"Br 4p": 28, "Sr 4d": 5, "the rest": 67}, "shares_of_the_highest_filled_state_percent": {"Br 4p": 96, "Hg 5d": 3, "the rest": 1}, "shares_of_the_lowest_empty_state_percent": {"Br 4p": 24, "Sr 4d": 1, "the rest": 75}}, "structure": {"origin_choice": 2, "cell": {"a": 7.097, "c": 15.172}, "sites": [["Sr", "4a", 0, 0.25, 0.125], ["Hg", "4b", 0, 0.25, 0.625], ["Br", "16f", 0.1783, 0.019, 0.2868]], "relaxed_in": "r²SCAN+rVV10", "starting_structure": "a calculated one, made by putting other elements into a structure from the Materials Project or the Crystallography Open Database and relaxing it with the learned potential PET-OMat"}, "ground_state": {"method": "r²SCAN+rVV10", "program": "our DFT code", "energy_above_hull_meV_per_atom": 22, "magnetic_order": "none"}, "notes_on_the_results": {"notes": ["The rest of the states lies in shells that aren't named, such as most elements' outer s, or in no orbital, as between the atoms. At the conduction-band bottom it is so large that the named shells are a poor description. Most metals' empty p shells aren't projected on, so their neighbours' counts and shares take in part of that weight."]}, "run_times": {"this_property": ["Our DFT code, r²SCAN+rVV10 single point with density of states, 2 runs (12 atoms, 4×4×4 k-mesh, 9×9×9 k-mesh for the density of states): 36 s each on 16 vCPUs (Intel Xeon).", "Of these, the runs added for the analysis of the shells (methods run: r²SCAN+rVV10) used 9.6 vCPU-minutes.", "Of these, the runs added for the analysis of the band edges (methods run: r²SCAN+rVV10) used 9.6 vCPU-minutes.", "A calculation may also rest on runs that weren't added for it."]}}